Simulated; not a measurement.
{"formula": "Gd2Ti1.25Sn0.75O7", "space_group": "Fd-3m", "property": "random alloy", "of": {"alloy": "Gd2(Ti1-xSnx)2O7", "x": 0.375}, "method": {"name": "r²SCAN on a special quasirandom cell of 88 atoms, at 0 K and without the entropy of mixing; the gap is HSE06's without spin–orbit coupling, from that cell's highest filled level to its lowest empty one", "program": "The DFT code, and icet 4.0 for the arrangement", "known_error": "In our tests on 35 oxides of early transition metals to which it gave over 4 eV, HSE06's gap was always wider than the measured one, mostly an edge of absorption, by 1.0 eV on average."}, "notes": ["The gap is that of one small arrangement, whose outermost levels may lie on a few atoms, so it can differ in a larger cell.", "In our tests two codes' mixing energies differed by up to 1.3 meV per atom, which here would be 0.03 eV in the interaction parameter.", "r²SCAN can choose the wrong magnetic order for an end member, or give one to a crystal that really has none.", "The distances are means over each shared site's 6 nearest atoms."], "caution": "Some of these results are doubtful; see the notes after them.", "structure": {"origin_choice": 2, "cell": {"a": 10.293}, "sites": [["Gd", "16c", 0, 0, 0], [{"Ti": 0.625, "Sn": 0.375}, "16d", 0.5, 0.5, 0.5], ["O", "8a", 0.125, 0.125, 0.125], ["O", "48f", 0.4195, 0.125, 0.125]], "relaxed_in": "r²SCAN", "starting_structure": "one between the relaxed Gd2Ti2O7 and Gd2Sn2O7, both begun in the structure of Gd2Ti2O7, which is a calculated one from the Materials Project"}, "values": {"band_gap_eV": 4.77, "mixing_energy_meV_per_atom": 4.8, "interaction_parameter_eV_per_shared_site": 0.114, "formation_energy_eV_per_atom": -3.29, "net_spin_moment_μB_per_atom": 0.0, "mean_sizes_of_spin_moments_in_atomic_spheres_μB": {"Gd": 6.83}, "density_g_per_cm3": 7.01, "volume_Å3_per_atom": 12.39, "volume_above_vegards_law_percent": 0.1, "mean_nearest_neighbour_distances_Å": {"Ti–O": 1.97, "Sn–O": 2.05}}, "ground_state": {"method": "r²SCAN", "program": "dft", "energy_above_hull_meV_per_atom": 5}, "notes_on_the_results": {"notes": ["By a learned potential, Gd2Ti2O7 would distort in this structure and gain 2 meV per atom. Its energy and volume leave that out, while the alloy's cell was free to distort, so the mixing energy may be too low, and the departure from Vegard's law may be the distortion's.", "The cell's spins were started in the antiferromagnetic order that was found for Gd2Ti2O7. No other start was tried, so a lower state may exist, and a real alloy's spins may be disordered. The mixing energy is taken from each end member's own lowest state, which for Gd2Sn2O7 is antiferromagnetic.", "The structure is the supercell's average, in Gd2Ti2O7's symmetry, and the atoms lie up to 0.11 Å from its sites. A learned potential took the relaxation's first steps, and DFT finished it.", "The formation energy is relative to ferromagnetic hcp Gd, grey Sn, ω-Ti (lower in r²SCAN than its usual form) and O₂ molecules."]}, "run_times": {"this_property": ["r²SCAN single point, 4 runs (22 atoms, 4×4×4 k-mesh, spin-polarised): from 10 s to 14 s (both of those: light settings) on 4 vCPUs (AMD EPYC), summing to 47 s.", "r²SCAN single point, 5 runs (spin-polarised): from 10 s (22 atoms, 6×6×6 k-mesh) to 22 s (44 atoms, 32 k-points, light settings) on 16 vCPUs (AMD EPYC), summing to 80 s.", "r²SCAN relaxation (22 atoms, 4×4×4 k-mesh, spin-polarised, 5 steps): 10 s on 16 vCPUs (AMD EPYC).", "r²SCAN single point with band energies, 2 runs (22 atoms, 6×6×6 k-mesh, spin-polarised): 20 s (bands at 8 k-points) and 26 s (bands at 51 k-points) on 16 vCPUs (AMD EPYC).", "The learned potential PET-OMat, first guess at the structure, which DFT may not use (22 atoms): 7 s on 4 vCPUs (Intel Xeon).", "r²SCAN single point, 7 runs (22 atoms, spin-polarised): from 12 s (3×3×3 k-mesh, light settings) to 19 s (4×4×4 k-mesh) on 4 vCPUs, summing to 1.7 min.", "r²SCAN single point, 5 runs (spin-polarised): from 12 s (44 atoms, 32 k-points, light settings) to 6.4 min (88 atoms, 45 k-points) on 16 vCPUs, summing to 7.3 min.", "r²SCAN relaxation, 3 runs (22 atoms, 3×3×3 k-mesh, spin-polarised): from 9 s (2 steps) to 31 s (6 steps) on 4 vCPUs, summing to 67 s.", "r²SCAN relaxation (88 atoms, 12 k-points, spin-polarised, 6 steps): 2.9 min on 16 vCPUs (Intel Xeon).", "r²SCAN single point with band energies, 4 runs (spin-polarised): from 19 s (22 atoms, 5×5×5 k-mesh, bands at 4 k-points) to 9.6 min (88 atoms, 45 k-points, bands at 37 k-points) on 16 vCPUs (Intel Xeon), summing to 17 min.", "The learned potential PET-OMat, relaxations of the shaken end members, with the choice of their supercell (88 atoms): 72 s on 4 vCPUs (AMD EPYC).", "icet and the learned potential PET-OMat, search for a special quasirandom structure, and its relaxation to start DFT from (88 atoms): 49 s on 4 vCPUs (AMD EPYC).", "HSE06 single point with band energies (88 atoms, 8 k-points, bands at 1 k-point, spin-polarised): 2.8 min on 32 vCPUs (AMD EPYC).", "Together these used 9.7 vCPU-hours.", "Its runs, timed or not, include those on its pure end members."]}}